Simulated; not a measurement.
{"formula": "Mg2V2O7", "space_group": "P-1", "property": "point defect", "of": {"defect": "interstitial V"}, "method": {"name": "DD-RSH-CAM supercell at one k-point, with the atoms relaxed from where r²SCAN left them after a search in PBEsol, and corrected for its size, with r²SCAN's changes of energy in a larger supercell of 176 atoms", "program": "VASP 6.6.1, with our DFT code for the band gap and the permittivities, and pydefect 0.10.1 for the correction", "known_error": "This sort of defect wasn't checked systematically, but donors' levels deeper than 0.1 eV were 0.4 eV from measured ones on average, and anion vacancies' 0.2 eV; those tests had no larger supercell and no relaxation in the hybrid."}, "notes": ["Charges from +5 to −1 were calculated, in a supercell of 88 atoms whose images lie 10.5 Å apart. There, at one mean-value k-point, away from Γ, VASP relaxed 104 defect structures with PBEsol, and then, with r²SCAN, the best at each charge that the defect held. A relaxation stops, often at its first step in the second functional, once it is predicted to gain under 4 meV more in the first or 8 meV in the second, and that gain is counted. One that runs out of steps may have up to 50 meV left. The size correction (after Kumagai and Oba) uses a static permittivity of 7.6 to 18.7 by axis.", "The remaining notes are on the crystal's structure and ground state.", "A real form can lie above another if it is made at high pressure or temperature. DFT can also misrank two forms, as r²SCAN puts rutile above anatase, and hcp Co above bcc.", "In our tests on thirteen oxides of pentavalent V, the gap in r²SCAN was from 13% narrower than the measured one to 30% wider, and more often wider."], "caution": "Some of these results are doubtful; see the notes after them.", "structure": {"cell": {"a": 4.93, "b": 5.407, "c": 10.593, "alpha": 101.01, "beta": 102.38, "gamma": 98.56}, "sites": [["Mg", "2i", 0.012, 0.2896, 0.084], ["Mg", "2i", 0.0738, 0.2869, 0.5832], ["V", "2i", 0.3575, 0.2905, 0.8634], ["V", "2i", 0.4621, 0.1524, 0.3598], ["O", "2i", 0.1325, 0.4599, 0.7863], ["O", "2i", 0.1925, 0.0784, 0.933], ["O", "2i", 0.2095, 0.0543, 0.4379], ["O", "2i", 0.2642, 0.6147, 0.5402], ["O", "2i", 0.2929, 0.5813, 0.0449], ["O", "2i", 0.317, 0.2636, 0.2345], ["O", "2i", 0.3981, 0.1193, 0.7096]], "relaxed_in": "r²SCAN", "starting_structure": "a measured one from the Crystallography Open Database"}, "values": {"host_band_gap_eV": 6.54, "stable_charges": null, "transition_levels": [{"charges": "+5/+3", "above_valence_band_eV": null, "below_conduction_band_eV": null}, {"charges": "+3/+2", "above_valence_band_eV": null, "below_conduction_band_eV": null}, {"charges": "+2/+1", "above_valence_band_eV": null, "below_conduction_band_eV": null}, {"charges": "+1/0", "above_valence_band_eV": null, "below_conduction_band_eV": null}]}, "ground_state": {"method": "r²SCAN", "program": "our DFT code", "energy_above_hull_meV_per_atom": 9, "magnetic_order": "none"}, "notes_on_the_results": {"notes": ["VASP then relaxed the perfect cell and seven of the defect's structures in DD-RSH-CAM, on the same lattice. The perfect cell's atoms moved by up to 0.19 Å, which gained 1.37 eV, and the defect's structures were given the same moves beforehand. The valence-band top is the perfect cell's highest level, moved by r²SCAN's step from its k-point to the true top. The gap of 6.54 eV is DD-RSH-CAM's by our DFT code on r²SCAN's structure, plus the 0.42 eV by which relaxing widened it at the cell's k-point. DD-RSH-CAM's share of exact exchange falls from 100% at short range to 27% at long range, which is the inverse of the crystal's electronic permittivity, and is half way between at 0.4 Å. Where a band edge is made of d levels whose shell isn't full, DD-RSH-CAM's gap can be far too wide: by 1 to 3 eV in the monoxides from MnO to NiO (Liu et al., 2020, J. Phys.: Condens. Matter 32, 015502). In our tests it is 0.7 eV too wide in TiO₂, whose shell is empty, and in LiCoO₂, whose cobalt has no moment, it is 6.5 eV where HSE06 gives 4.2.", "A charge of −1 isn't counted, since its last carriers may belong to the host, and stay near the defect only in so small a cell. But it may be a real state of the defect.", "With r²SCAN, VASP also relaxed the states that are stable or nearly so in a larger supercell, of 176 atoms whose images lie 13.2 Å apart, and corrected them likewise. That changed their energies by +0.24 eV at +5, +0.07 eV at +4, +0.01 eV at +3, −0.05 eV at +2, −0.02 eV at +1, −0.07 eV at 0 and +0.51 eV at −1. DD-RSH-CAM wasn't run in that cell, and its energies at those charges are given the same changes. A still larger cell might move a level by up to as much again, either way.", "As the Fermi level rises through the gap, the defect's charge seems to go from +5 to +3, then +2, then +1, then 0, then −1. (+5/+3) isn't settled, and came out 1.60 eV above the valence-band top and 4.94 eV below the conduction-band bottom. It takes more than one electron at once, but there the charge +4 lies 0.03 eV higher, so near that a negative U isn't shown. (+3/+2) isn't settled, and came out 2.04 eV above the valence-band top and 4.51 eV below the conduction-band bottom. (+2/+1) isn't settled, and came out 2.83 eV above the valence-band top and 3.71 eV below the conduction-band bottom. (+1/0) isn't settled, and came out 3.11 eV above the valence-band top and 3.44 eV below the conduction-band bottom. (0/−1) isn't settled, and came out 3.60 eV above the valence-band top and 2.95 eV below the conduction-band bottom.", "Counting from the valence-band top, the study from r²SCAN's energies, in HSE06's gap of 4.3 eV, has (+5/+4) at 1.10 eV; (+4/+3) at 1.65 eV; (+3/+2) at 2.12 eV; (+2/0) at 3.14 eV. That puts (+5/+4) 3.22 eV, (+4/+3) 2.67 eV, (+3/+2) 2.19 eV and (+2/0) 1.18 eV below HSE06's conduction-band bottom.", "At a charge of +3, with two unpaired electrons and 96% of the atoms' spin on one V, it has 6 O at 2.00 to 2.06 Å. At a charge of +2, with three unpaired electrons and 96% of the atoms' spin on two V, it has 6 O at 1.97 to 2.09 Å. At a charge of +1, with two unpaired electrons and 93% of the atoms' spin on four V, it has 5 O at 1.77 to 1.96 Å. At a charge of +5, it has 4 O at 1.60 to 1.81 Å, and one V atom has moved 1.1 Å away from it. At a charge of 0, with five unpaired electrons and 95% of the atoms' spin on four V, it has 6 O at 1.94 to 2.25 Å.", "The defect's own relaxation in DD-RSH-CAM gained 1.35 eV at +5, 1.24 eV at +4, 0.68 eV at +3, 0.62 eV at +2, 1.90 eV at +1, 0.60 eV at 0 and 1.85 eV at −1.", "The following capture's numbers are only for information, and aren't settled, since its level isn't. At a charge of +2 the defect can capture an electron from the conduction-band bottom, which frees 3.71 eV. The atoms then rearrange, by 19.5 amu^½ Å in mass-weighted distance, and give 1.21 eV to phonons, so the emission peaks at 2.50 eV. Of that relaxation, 0.12 eV is the correction for the cell's size, mostly for the ions' polarisation beyond it. The motion and its forces are only those within the cell. An atom moves by 1.5 Å or more, so that distance is too long if a like site lies nearer. By the forces that set off that motion, the phonons' mean energy is 95 meV, and so the Huang–Rhys factor is 13. That makes the band 0.80 eV wide at half its height in the cold, and 0.82 eV at 300 K. The two states' parabolas cross 1.3 eV up, which is the classical barrier to capture without light. Any error in DD-RSH-CAM's gap passes into these energies.", "Where V has a partly filled d or f shell, its levels are less sure, since its starting structures and spins come from semilocal functionals, and a hybrid too can misplace such a shell. At a charge of −1 the host's own atoms have taken moments in the hybrid, which the runs without spin lack. That can make it far too stable, so these levels and energies can't be trusted. At a charge of +5 the correction for the cell's size is 3.5 eV. It takes the charge as a point, and hasn't been tested here at so high a charge, so what rests on that state is less sure than usual.", "Only its likeliest places were calculated, so a lower one may have been missed. At a charge of −1 the larger supercell changed the energy by far more than is usual, so the two cells may have relaxed to different structures, and the energies and levels there are less sure. Only the nearest neighbours are listed, so longer bonds may be left out.", "In r²SCAN another spin lay about as low at a charge of 0. The hybrid may not have been run with that spin, so such a charge may be more stable than it seems here.", "The remaining notes are on the crystal's structure and ground state.", "The crystal lies 9 meV per atom above another structure of this formula, a measured one (COD 9009746) in space group P2_1/c."]}, "run_times": {"this_property": ["Our DFT code, r²SCAN DFPT permittivity and Born charges with their ground state (22 atoms, 40 k-points, further k-points of its own for the field's response): 9 s on 16 vCPUs (AMD EPYC).", "Our DFT code, RPA@r²SCAN dielectric matrix at one q-point with its ground state (22 atoms, 4 k-points, 1,107 empty bands, 150 eV screening cutoff): 42 s on 16 vCPUs (AMD EPYC).", "Our DFT code, DD-RSH-CAM single point (22 atoms, 24 k-points): 95 s on 16 vCPUs (AMD EPYC).", "Our DFT code, DD-RSH-CAM's screened stand-in single point with band energies (22 atoms, 24 k-points, bands at 5 k-points): 2.0 min on 16 vCPUs (AMD EPYC).", "Our DFT code, r²SCAN single point (22 atoms, 40 k-points): 23 s on 4 vCPUs (Intel Xeon).", "Our DFT code, HSE06 single point with band energies (22 atoms, 24 k-points, bands at 5 k-points): 97 s on 16 vCPUs (AMD EPYC).", "Our DFT code, r²SCAN single point with band energies (22 atoms, 84 k-points, bands at 4 k-points): 7 s on 16 vCPUs (AMD EPYC).", "Our DFT code, r²SCAN DFPT Γ-point phonons, permittivity and Born charges with their ground state (22 atoms, 40 k-points, further k-points of its own for the field's response): 5 s on one H100 GPU.", "pydefect, finite-size charge corrections, 122 runs: 2 to 4 s each on 4 vCPUs, summing to 5.0 min.", "Its runs, timed or not, include those on the perfect crystal, and the semilocal search for the defect's structures."]}}